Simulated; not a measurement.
{"formula": "CaCuO2", "space_group": "P4/mmm", "property": "surface energy and band edges", "of": {"face": "(1 0 0)", "terminations": ["CaO, with CuO at 1.92 Å beneath it as cut", "CuO, with CaO at 1.92 Å beneath it as cut"]}, "method": {"name": "r²SCAN on a slab, with HSE06 for the band edges that are marked so", "program": "dft", "known_error": "Magnets with a gap are untested, and on ten faces of other crystals ionisation energies were on average 0.8 eV too low in r²SCAN and 0.4 eV off in HSE06, and up to 1.7 and 1.1 too low."}, "notes": ["The slab was started in the crystal's magnetic order, and no other was tried at the face.", "The band edges given are the crystal's own.", "The surface stress is rough: in our test on one face of a metal, it went from 0.8 to 1.9 N/m with the mesh and the thickness.", "The moments are sizes, for each element's outermost atoms, however deep those lie. Each is within a sphere whose radius is about 0.4 of its atom's shortest bond, so a change in that bond at the face changes the value by that alone.", "The cut breaks 16.5 Ca–O (2.49 Å) and 8.2 Cu–O (1.92 Å) bonds per nm², for the two new faces together.", "The slab's two sides differ, so its energy and stress are their means, and any pair of numbers is in the order of the terminations.", "The slab's atoms weren't shaken in DFT, so any distortion that orders the orbitals at the face may have been missed. In our tests with a U on six faces whose ions have a choice of orbitals, shaking lowered two surface energies, by 12 and 23%.", "The slab is bare and stoichiometric. A learned potential (PET-OMat) chose its cut and starting positions, from which r²SCAN relaxed it, with its middle held. A reconstruction may have been missed.", "The remaining notes are on the crystal's structure and ground state.", "A non-collinear magnetic order, of which none was calculated, may be lower.", "r²SCAN can choose the wrong magnetic order, or give one to a crystal that really has none."], "caution": "Some of these results are doubtful; see the notes after them.", "values": {"mean_surface_energy_J_per_m2": 1.33, "ionisation_energy_eV": [3.35, 5.7], "electron_affinity_eV": [3.15, 5.5], "ionisation_energy_hse06_eV": [4.57, 5.95], "electron_affinity_hse06_eV": [2.19, 3.57], "work_function_eV": [3.23, 5.58], "mean_tensile_surface_stress_averaged_over_directions_N_per_m": 2.8, "outer_atoms_move_out_from_slab_middle_A": [{"Ca": -0.14, "O": 0.02}, {"Cu": -0.01, "O": -0.04}], "moment_within_spheres_of_topmost_atoms_μB": [{"Cu": 0.44}, {"Cu": 0.43}], "their_moment_within_spheres_in_the_crystal_μB": [{"Cu": 0.47}, {"Cu": 0.47}]}, "structure": {"cell": {"a": 3.833, "c": 3.165}, "sites": [["Ca", "1a", 0, 0, 0], ["Cu", "1d", 0.5, 0.5, 0.5], ["O", "2e", 0, 0.5, 0.5]], "relaxed_in": "r²SCAN", "starting_structure": "a calculated one from the Materials Project", "slab": {"atoms": 40, "thickness_A": 19.2, "surface_cell": {"a": 4.97, "b": 4.97, "gamma": 100.9}}}, "ground_state": {"method": "r²SCAN", "program": "dft", "energy_above_hull_meV_per_atom": 8, "magnetic_order": "antiferromagnetic"}, "notes_on_the_results": {"notes": ["The slab has no gap. That may be because its faces have states of their own or charge passes between them, but also because its d or f electrons have filled other orbitals than in the crystal, so all its values are doubtful.", "HSE06 was run on a mesh that is coarse for a slab with no gap, so its band edges are less sure.", "HSE06 changes the step in potential across the face by 0.8 eV, far more than usual, so its band edges are less sure.", "The crystal itself has a stress across the face that comes to 0.5 N/m, so the surface stress may be off by about as much.", "The remaining notes are on the crystal's structure and ground state.", "Learned potentials relaxed some other structures of this formula and put them higher, and DFT didn't calculate them, so one may still be lower.", "Without a U, the gap in r²SCAN of a compound with moments on an open d shell can be several times too narrow."]}, "run_times": {"this_property": ["The learned potential PET-OMat, first guess at the structure, which DFT may not use (8 atoms): 8 s on 4 vCPUs (AMD EPYC).", "The learned potential PET-OMat, screening and relaxations of candidate slabs, 3 runs (at most 96 atoms): from 22 s (1 face) to 3.4 min (12 faces) on 16 vCPUs, summing to 4.8 min.", "r²SCAN relaxation in a fixed cell, 9 runs (spin-polarised, cell with vacuum): from 1.7 min (32 atoms, 25 k-points, 4 steps) to 18 min (96 atoms, 10 k-points, 6 steps) on 16 vCPUs (AMD EPYC), summing to 57 min.", "r²SCAN single point, 13 runs (spin-polarised): from 28 s (8 atoms, 450 k-points) to 17 min (96 atoms, 18 k-points, cell with vacuum) on 16 vCPUs (AMD EPYC), summing to 61 min.", "r²SCAN single point, 5 runs (spin-polarised): from 15 s (8 atoms, 324 k-points) to 97 s (32 atoms, 9 k-points, cell with vacuum) on 4 vCPUs (AMD EPYC), summing to 3.8 min.", "r²SCAN single point with band energies, 3 runs (spin-polarised, cell with vacuum): from 3.4 min (48 atoms, 36 k-points, bands at 24 k-points) to 22 min (96 atoms, 18 k-points, bands at 22 k-points) on 16 vCPUs (AMD EPYC), summing to 30 min.", "r²SCAN single point with band energies, 2 runs (8 atoms, bands at 1 k-point, spin-polarised): 5 s (5×5×5 k-mesh) and 6 s (6×6×6 k-mesh) on 4 vCPUs (AMD EPYC).", "HSE06 single point with band energies (8 atoms, 5×5×5 k-mesh, bands at 5 k-points, spin-polarised): 2.3 min on 16 vCPUs (Intel Xeon).", "HSE06 single point, with its SCF unconverged, 2 runs (64 atoms, 6 k-points, spin-polarised, cell with vacuum): 23 to 34 min each on 32 vCPUs (Intel Xeon).", "HSE06 single point, 3 runs (spin-polarised, cell with vacuum): from 16 min (32 atoms, 9 k-points) to 56 min (24 atoms, 25 k-points) on 16 vCPUs (AMD EPYC), summing to 89 min.", "Together these used 96 vCPU-hours.", "These runs were for 4 cuts of its faces together."]}}